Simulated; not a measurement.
{"formula": "TiGeVO6", "space_group": "P4_2nm", "property": "effective masses", "method": {"name": "r²SCAN+U without spin–orbit coupling or phonons, as the bare bands' conductivity masses, averaged over each edge's carriers at 300 K", "program": "The DFT code and BoltzTraP2 26.3.1"}, "notes": ["A carrier's mass is the harmonic mean over directions.", "The distance to the next band is the least at one k-point, among the states within 0.1 eV of the edge.", "The moments are held in their order, which a real crystal may have lost at 300 K. Another order, even of nearly the same energy, can halve or double a heavy mass.", "Values are capped at 50 mₑ. A heavier mass is only rough, and the interpolation's noise can make it far too light.", "These masses can depend strongly on the U, and with the same U two codes differed by a quarter in one of our tests. Real carriers in such a crystal may hop as small polarons, which are left out.", "The remaining notes are on the crystal's structure and ground state.", "r²SCAN+U can choose the wrong magnetic order, or give one to a crystal that really has none.", "A U can give moments to a compound with one d electron that really has none, as it does the metal SrVO₃, and VO₂, whose ions really pair."], "caution": "Some of these results are doubtful; see the notes after them.", "values": {"electron_mass_mₑ": 12, "electron_masses_by_direction_mₑ": {"in the ab plane": 8.3, "along c": "over 50"}, "electron_density_of_states_mass_mₑ": 20, "effective_density_of_conduction_states_at_300_K_per_cm3": 2.2e+21, "conduction_bottom_at": "R", "distance_to_the_next_conduction_band_of_its_spin_eV": 0.1, "hole_mass_mₑ": 7.1, "hole_masses_by_direction_mₑ": {"in the ab plane": 13, "along c": 3.6}, "hole_density_of_states_mass_mₑ": 12, "effective_density_of_valence_states_at_300_K_per_cm3": 1e+21, "valence_top_at": "R", "distance_to_the_next_valence_band_of_its_spin_eV": 0.38}, "structure": {"cell": {"a": 4.486, "c": 8.824}, "sites": [["Ti", "2a", 0, 0, 0], ["Ge", "2a", 0, 0, 0.3387], ["V", "2a", 0, 0, 0.6708], ["O", "4c", 0.1911, 0.1911, 0.5029], ["O", "4c", 0.1986, 0.1986, 0.1783], ["O", "4c", 0.2018, 0.2018, 0.8404]], "relaxed_in": "r²SCAN+U (U = 1.4 eV on Ti and 1 eV on V)", "starting_structure": "a calculated one from the Alexandria database"}, "ground_state": {"method": "r²SCAN+U", "program": "dft", "energy_above_hull_meV_per_atom": 15, "magnetic_order": "antiferromagnetic"}, "notes_on_the_results": {"notes": ["Electrons, whose edge lies at R: 8.28 mₑ in the ab plane and 52 along c, with a harmonic mean of 11.5. Their density-of-states mass, with all bands and valleys, is 19.8 mₑ. At the edge's own wavevector, the next band of its spin lies 0.14 eV higher. Among the states within 0.1 eV of the edge, that vertical distance falls to about 0.10 eV.", "HSE06 puts the valence top at Γ, so the holes' masses may differ from these.", "The gap of these bands, 1.61 eV, is well under HSE06's, 3.04, but HSE06 can overstate the gaps of such compounds, so either may be the nearer."], "on_the_method": {"known_error": "We have no test on magnets or on bands as narrow as its electrons' and holes', whose masses depend strongly on the functional and the U, and whose real carriers often hop as small polarons."}}, "run_times": {"this_property": ["r²SCAN+U single point with band energies, 5 runs (18 atoms, 216 k-points, spin-polarised): from 25 s (bands at 64 k-points) to 77 s (bands at 284 k-points) on 16 vCPUs (AMD EPYC), summing to 4.4 min.", "BoltzTraP2, band interpolation and Boltzmann transport (18 atoms, 10 bands, 376 irreducible k-points): 7 s on 4 vCPUs (AMD EPYC).", "Together these used 71 vCPU-minutes."]}}